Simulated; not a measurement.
{"formula": "Gd2HfS5", "space_group": "Pnma", "property": "electric field gradients and quadrupole couplings", "method": {"name": "r²SCAN", "program": "dft", "known_error": "In our tests on 74 crystals, none a known magnet or with a U, 83 quadrupole couplings lay typically 10% from the measured ones, but small ones can be far off, and in four salts with nearly degenerate d orbitals Fe's Mössbauer splittings were mostly 1.6 to 3 times too large."}, "notes": ["The gradients are for atoms at rest. Vzz is the tensor's principal value of largest size. A coupling is the size of eQVzz/h, for the isotope's tabulated quadrupole moment Q (Stone, IAEA, INDC(NDS)-0833, 2021). A site's number counts its element's sites in the structure's order.", "Spin–orbit coupling is left out, which can move the gradients at and beside Gd and Hf. In our tests it moved some heavy elements' by next to nothing, and Bi's in Bi₂Se₃ by over half.", "The gradient at Gd is less sure than the known error says: in our tests on three metals, Gd's was 0.4 to 1.6 times the measured one.", "The gradients are those of the magnetic state, whose order, uneven filling of the orbitals or slight distortion can give a site a gradient or an asymmetry that the structure's symmetry forbids. Where it makes a site's atoms differ, the largest is given. An NQR line leaves out the hyperfine field of that order, which would split it.", "The remaining notes are on the crystal's structure and ground state.", "The gap in r²SCAN is typically 20 to 30% too narrow, by our tests.", "r²SCAN can choose the wrong magnetic order, or give one to a crystal that really has none."], "caution": "Some of these results are doubtful; see the notes after them.", "values": {"sites": {"Gd": {"Vzz_1e21_V_per_m2": 7.74, "asymmetry": 0.57, "isotope": "155Gd", "quadrupole_coupling_size_MHz": 238, "highest_NQR_line_MHz": 125}, "Hf": {"Vzz_1e21_V_per_m2": -11.5, "asymmetry": 0.7, "isotope": "177Hf", "quadrupole_coupling_size_MHz": 939, "highest_NQR_line_MHz": 191}, "S1": {"Vzz_1e21_V_per_m2": 1.87, "asymmetry": 0.49, "Vzz_axis": "along b", "isotope": "33S", "quadrupole_coupling_size_MHz": 3.14, "highest_NQR_line_MHz": 1.63}, "S2": {"Vzz_1e21_V_per_m2": 1.2, "asymmetry": 0.91, "Vzz_axis": "along c", "isotope": "33S", "quadrupole_coupling_size_MHz": 2.02, "highest_NQR_line_MHz": 1.14}, "S3": {"Vzz_1e21_V_per_m2": 0.71, "asymmetry": 0.12, "Vzz_axis": "at 56° to its shortest bond (to Hf)", "isotope": "33S", "quadrupole_coupling_size_MHz": 1.19, "highest_NQR_line_MHz": 0.595}, "S4": {"Vzz_1e21_V_per_m2": 2.37, "asymmetry": 0.62, "Vzz_axis": "at 84° to its shortest bond (to Hf)", "isotope": "33S", "quadrupole_coupling_size_MHz": 3.97, "highest_NQR_line_MHz": 2.11}}}, "structure": {"cell": {"a": 11.547, "b": 7.815, "c": 7.293}, "sites": [["Gd", "8d", 0.1778, 0.002, 0.0261], ["Hf", "4c", 0.4939, 0.25, 0.0744], ["S", "4c", 0.2067, 0.25, 0.3147], ["S", "4c", 0.318, 0.25, 0.837], ["S", "4c", 0.4959, 0.25, 0.4457], ["S", "8d", 0.0904, 0.0356, 0.662]], "relaxed_in": "r²SCAN", "starting_structure": "a calculated one from the Materials Project"}, "ground_state": {"method": "r²SCAN", "program": "dft", "energy_above_hull_meV_per_atom": 0, "magnetic_order": "antiferromagnetic"}, "notes_on_the_results": {"notes": ["By Löwdin's projections, S1's p orbital along the axis of Vzz holds 1.56 electrons, and the two across it 1.58 each on average; S2's p orbital along the axis of Vzz holds 1.57 electrons, and the two across it 1.59 each on average; S4's p orbital along the axis of Vzz holds 1.55 electrons, and the two across it 1.58 each on average. These counts move charge from anions to cations, so they compare only between sites with like neighbours, and to about 0.03 electron. In our tests an imbalance of under 0.2 electron followed the gradient poorly.", "Where the asymmetry is near 1, Vzz's sign and axis say little."]}, "run_times": {"this_property": ["r²SCAN single point with electric field gradients (32 atoms, 72 k-points, spin-polarised): 2.4 min on 16 vCPUs (AMD EPYC).", "r²SCAN single point (32 atoms, 72 k-points, spin-polarised): 2.5 min on 16 vCPUs (AMD EPYC).", "Together these used 78 vCPU-minutes."]}}